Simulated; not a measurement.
{"material": "amorphous SiO₂/largely crystalline HfO₂ with an oxide layer of 50% Dy and 50% Mg", "family": "dipole layers between amorphous silica and largely crystalline hafnia", "design": {"dopant": "Mg", "codopant": "Dy", "share": 50}, "added_cations_1e14_per_cm2": {"Dy": 3.63, "Mg": 3.63}, "method": "Learned potentials made this structure. NEP89 quenched the two films, and PET-MAD relaxed them, and then, with every mass set to 25 u, melted the middle of the stack at 5000 K, held it at 3200 K for 4.5 ps, cooled it to 1400 K in 9 ps and then to 100 K, and relaxed it. r²SCAN in our DFT code at 500 eV (PAW, Γ point, dipole correction) then relaxed it for up to 12 steps, towards 0.12 eV/Å. Atoms tagged 0 stayed where the potentials put them, and those tagged 2 moved as one body. The undoped stacks' and crystalline oxides' values were calculated beforehand in our DFT code, with the same PAW files. A threshold shift is the vacuum step of a blank, which is the same stack with a layer of HfO₂, less this stack's. The learned potential is poor for open 4f shells, so it melted Y in place of Dy, and only the DFT relaxation tells the two apart. There Dy is trivalent, with its 4f electrons held in the core, so their levels are left out of the gap.", "check_against_measurements": "This method missed its check: for six elements, differences between mean shifts were 0.32 V off, where 0.25 was allowed and predicting no change gives 0.44. That supports a large change's direction, and not its size. The other quantities are unchecked. Measured with Dy alone, in other stacks: about −0.25 V from a 1 nm cap, of which an unknown share reached the interface (Van Elshocht et al., Journal of Vacuum Science and Technology B 27, 209, 2009).", "limits": "There is no silicon channel, gate metal or fixed charge, and the layer was put at the interface by hand. The potentials have no explicit long-range electrostatics. PET-MAD's energies favour large dipoles more than r²SCAN's do, so it probably exaggerates differences between layers. The slab's free faces can set its gap. The melt's height is fixed by an assumed volume for each oxide, which the added thickness mostly repeats.", "note": "This is one small glass. Its step scatters from glass to glass by 0.6 to 1.2 V, depending on the layer, so only the mean of many is a prediction. A state's shares are as our DFT code divides it among the atoms, and another division would give other shares.", "caution": "Some of these results are doubtful; see the notes after them.", "zero_of_the_shifts": "The blank only adds HfO₂ to HfO₂, which should shift nothing, yet its vacuum step lies 0.26 ± 0.05 V from that of the stack with no layer, for an unknown cause. So the zero of these shifts is unsure by about that much, and those from the blank were mostly more negative than the measured ones.", "threshold_shift_of_all_cells_V": {"mean": -0.388, "standard_error": 0.078, "cells": 128, "mean_from_the_stack_with_no_layer": -0.124}, "r2SCAN": {"vacuum_step_hafnia_less_silica_eV": -2.785, "slab_gap_eV": 3.116, "highest_filled_state_shares": {"O": 0.95, "Si": 0.04, "Hf": 0.0, "Mg": 0.0, "Dy": 0.02}, "lowest_empty_state_shares": {"O": 0.4, "Si": 0.0, "Hf": 0.6, "Mg": 0.0, "Dy": 0.0}, "threshold_shift_V": 1.24, "largest_force_left_eV_per_angstrom": 0.501, "dopants": {"Dy": {"effective_coordination_number": 5.46, "oxygen_bond_angstrom": 2.301, "share_of_its_oxygens_on_Si": 0.74, "share_of_its_oxygens_on_Hf": 0.26}, "Mg": {"effective_coordination_number": 4.3, "oxygen_bond_angstrom": 2.037, "share_of_its_oxygens_on_Si": 0.75, "share_of_its_oxygens_on_Hf": 0.38}}, "Si_O_Si_bridges": 36, "oxygens_on_one_Si": 24, "O_O_bonds": 0}, "structure_from_the_learned_potentials": {"cell_angstrom": [10.5, 10.5, 29.0], "elements": "O Si Si Si O O O Si O O O O O O O Si O O Si Si O O Si O O Si O O Si O Si O Si O Si O O O Si O O O O O Si Si O O O Si O O O O Si O O Si O O O O O Si O Si O Si Si Si O O O O O Hf O Hf O O Hf Hf Hf Hf Hf O O O Hf O O O O Hf O Hf O O O O O O O O O O O O O Hf O Hf Hf O Hf Hf O O O O Hf Hf O O O Hf O O Hf O Hf Hf Hf O O O Hf O O O O Hf O O O O Mg O Mg O Dy Mg Dy Dy Mg O O O O Dy O O", "tags": "111010100110101011000100100011101000011111101111011010101000010100111010111121111111212121222221221212221222122122211111211122211122221122122121111111111111111111", "positions_angstrom": [[1.703, 1.74, 16.076], [7.723, 9.157, 10.37], [3.07, 2.566, 16.204], [6.634, 8.382, 7.601], [8.38, 2.029, 12.419], [3.826, 2.789, 8.915], [4.435, 8.979, 15.843], [9.465, 2.589, 8.368], [0.504, 2.255, 7.904], [9.556, 5.574, 10.61], [1.098, 7.19, 10.611], [0.215, 10.23, 7.862], [6.557, 2.578, 18.041], [9.564, 5.928, 6.181], [8.078, 0.226, 10.486], [0.152, 10.073, 6.226], [6.824, 8.786, 11.661], [9.315, 2.465, 9.992], [8.408, 1.641, 5.932], [4.251, 2.934, 7.376], [5.741, 6.997, 7.602], [5.148, 0.915, 13.735], [5.97, 5.375, 7.523], [7.142, 5.053, 6.46], [6.932, 4.979, 11.716], [5.689, 0.572, 6.194], [8.088, 7.968, 7.057], [10.138, 7.206, 8.491], [3.14, 5.458, 15.81], [2.98, 3.886, 15.367], [6.341, 4.183, 10.48], [8.391, 1.663, 7.566], [3.39, 3.59, 10.244], [6.766, 9.087, 9.043], [2.854, 0.858, 6.239], [1.548, 0.157, 5.567], [4.211, 0.313, 5.524], [1.241, 0.872, 10.085], [10.051, 6.991, 10.09], [9.74, 5.111, 14.062], [4.738, 4.213, 10.9], [3.166, 6.229, 14.426], [3.478, 6.552, 11.7], [4.683, 4.481, 7.076], [2.958, 9.431, 16.293], [5.682, 2.118, 14.672], [2.358, 10.042, 14.92], [2.332, 4.794, 10.04], [3.076, 2.492, 6.314], [1.783, 1.367, 11.555], [1.268, 5.224, 12.377], [6.43, 4.784, 8.959], [9.052, 8.258, 10.474], [9.149, 4.119, 7.972], [6.92, 8.234, 13.188], [2.651, 0.53, 7.849], [1.677, 5.758, 16.483], [9.586, 7.378, 6.958], [9.504, 0.503, 5.533], [8.792, 3.213, 5.533], [6.974, 1.133, 5.343], [6.769, 2.604, 10.362], [6.045, 9.573, 6.688], [8.066, 1.778, 10.87], [5.433, 1.809, 7.23], [8.686, 4.574, 6.478], [5.447, 7.653, 13.479], [8.992, 6.443, 14.549], [2.077, 6.002, 11.184], [1.196, 0.878, 8.483], [7.146, 1.676, 15.338], [10.424, 8.464, 6.061], [8.347, 0.05, 19.42], [9.89, 0.238, 14.809], [1.399, 2.643, 19.941], [8.316, 6.982, 17.804], [10.123, 1.33, 21.842], [3.093, 9.192, 19.555], [4.985, 7.951, 20.047], [8.396, 3.184, 20.007], [3.122, 3.92, 19.62], [10.206, 3.972, 19.465], [10.044, 9.392, 19.504], [6.649, 9.351, 19.474], [6.623, 5.109, 23.23], [1.633, 5.154, 19.334], [4.874, 9.061, 23.595], [4.834, 2.583, 19.949], [4.874, 7.693, 22.125], [10.125, 8.023, 17.96], [3.119, 3.859, 21.645], [6.623, 6.577, 21.836], [10.126, 3.858, 21.648], [10.122, 5.108, 23.233], [3.121, 1.329, 21.839], [10.223, 9.168, 15.961], [4.87, 3.812, 23.595], [1.376, 9.058, 23.596], [6.351, 0.025, 17.642], [10.122, 6.577, 21.84], [4.81, 10.431, 19.67], [1.375, 3.811, 23.607], [1.372, 1.0, 23.657], [8.373, 1.004, 23.656], [10.138, 2.627, 17.989], [8.369, 6.256, 23.654], [6.63, 3.856, 21.647], [4.874, 1.002, 23.649], [4.724, 5.103, 19.687], [4.873, 2.443, 22.124], [6.63, 9.106, 21.642], [1.231, 1.382, 18.144], [1.372, 7.692, 22.122], [1.372, 6.254, 23.654], [8.374, 7.695, 22.122], [1.245, 6.805, 18.137], [6.436, 7.991, 17.872], [10.325, 0.062, 17.627], [9.786, 5.631, 18.486], [1.393, 10.461, 19.629], [10.123, 10.355, 23.228], [4.953, 1.323, 18.195], [5.495, 3.606, 14.151], [8.365, 9.023, 16.607], [3.125, 6.578, 21.84], [6.625, 10.358, 23.226], [10.125, 9.107, 21.641], [8.223, 6.302, 15.967], [6.56, 3.895, 19.527], [8.326, 8.003, 19.888], [1.372, 2.445, 22.131], [8.375, 2.447, 22.129], [3.122, 10.354, 23.226], [8.378, 3.812, 23.606], [3.138, 10.443, 17.662], [2.934, 2.47, 11.286], [3.122, 5.107, 23.231], [6.626, 1.329, 21.837], [3.116, 2.706, 17.897], [4.875, 6.254, 23.657], [8.376, 9.061, 23.598], [5.046, 6.615, 18.397], [3.122, 9.106, 21.64], [3.213, 7.532, 18.368], [4.363, 5.576, 16.847], [4.55, 1.872, 16.064], [1.131, 0.897, 14.106], [0.682, 2.085, 12.518], [6.424, 9.179, 16.074], [7.161, 9.485, 14.182], [9.84, 4.069, 12.1], [1.145, 6.032, 14.133], [8.267, 1.183, 17.316], [4.978, 5.492, 12.916], [8.158, 0.715, 13.895], [1.298, 7.957, 19.989], [10.281, 7.491, 14.773], [8.032, 7.073, 13.411], [1.664, 8.522, 16.735], [4.052, 9.614, 13.488], [6.969, 5.58, 18.572], [2.359, 0.152, 12.448]]}, "structure_after_r2SCAN": {"cell_angstrom": [10.5, 10.5, 29.0], "elements": "O Si Si Si O O O Si O O O O O O O Si O O Si Si O O Si O O Si O O Si O Si O Si O Si O O O Si O O O O O Si Si O O O Si O O O O Si O O Si O O O O O Si O Si O Si Si Si O O O O O Hf O Hf O O Hf Hf Hf Hf Hf O O O Hf O O O O Hf O Hf O O O O O O O O O O O O O Hf O Hf Hf O Hf Hf O O O O Hf Hf O O O Hf O O Hf O Hf Hf Hf O O O Hf O O O O Hf O O O O Mg O Mg O Dy Mg Dy Dy Mg O O O O Dy O O", "tags": "111010100110101011000100100011101000011111101111011010101000010100111010111121111111212121222221221212221222122122211111211122211122221122122121111111111111111111", "positions_angstrom": [[1.218, 2.466, 15.949], [7.669, 9.126, 10.399], [2.568, 3.328, 16.105], [6.634, 8.382, 7.601], [8.158, 2.14, 12.372], [3.826, 2.789, 8.915], [3.813, 9.431, 15.976], [9.465, 2.589, 8.368], [0.504, 2.255, 7.904], [9.415, 5.612, 10.55], [1.057, 7.095, 10.674], [0.215, 10.23, 7.862], [5.984, 3.18, 18.011], [9.564, 5.928, 6.181], [8.046, 0.18, 10.604], [0.152, 10.073, 6.226], [6.678, 8.716, 11.6], [9.232, 2.459, 9.983], [8.408, 1.641, 5.932], [4.251, 2.934, 7.376], [5.741, 6.997, 7.602], [4.454, 0.905, 13.968], [5.97, 5.375, 7.523], [7.142, 5.053, 6.46], [7.018, 4.753, 11.665], [5.689, 0.572, 6.194], [8.088, 7.968, 7.057], [10.138, 7.206, 8.491], [2.561, 6.252, 15.797], [2.647, 4.67, 15.255], [6.307, 4.061, 10.4], [8.391, 1.663, 7.566], [3.363, 3.497, 10.298], [6.766, 9.087, 9.043], [2.854, 0.858, 6.239], [1.548, 0.157, 5.567], [4.211, 0.313, 5.524], [1.158, 0.909, 10.077], [10.015, 7.001, 10.077], [9.245, 5.483, 14.071], [4.729, 4.199, 10.878], [2.176, 7.269, 14.607], [3.304, 6.212, 11.976], [4.683, 4.481, 7.076], [2.344, 9.927, 16.412], [5.068, 2.227, 14.645], [1.612, 10.444, 15.085], [2.198, 4.626, 10.206], [3.076, 2.492, 6.314], [1.576, 1.468, 11.552], [0.892, 5.263, 12.494], [6.43, 4.784, 8.959], [9.025, 8.258, 10.514], [9.149, 4.119, 7.972], [6.397, 8.458, 13.16], [2.651, 0.53, 7.849], [1.308, 6.149, 16.857], [9.586, 7.378, 6.958], [9.504, 0.503, 5.533], [8.792, 3.213, 5.533], [6.974, 1.133, 5.343], [6.66, 2.48, 10.222], [6.045, 9.573, 6.688], [7.988, 1.754, 10.823], [5.433, 1.809, 7.23], [8.686, 4.574, 6.478], [4.875, 7.988, 13.349], [8.419, 6.748, 14.628], [1.898, 5.822, 11.335], [1.196, 0.878, 8.483], [6.538, 1.794, 15.307], [10.424, 8.464, 6.061], [7.786, 0.662, 19.362], [9.414, 0.691, 14.777], [0.825, 3.23, 19.889], [7.742, 7.584, 17.824], [9.535, 1.989, 21.832], [2.504, 9.827, 19.554], [4.46, 8.589, 20.036], [7.798, 3.778, 20.006], [2.492, 4.551, 19.593], [9.615, 4.545, 19.463], [9.486, 10.024, 19.475], [6.054, 9.966, 19.461], [6.035, 5.768, 23.22], [0.972, 5.783, 19.609], [4.286, 9.72, 23.585], [4.231, 3.213, 19.943], [4.286, 8.352, 22.114], [9.533, 8.609, 17.993], [2.53, 4.518, 21.634], [6.034, 7.236, 21.826], [9.538, 4.518, 21.637], [9.534, 5.767, 23.223], [2.532, 1.989, 21.829], [9.723, 9.642, 15.934], [4.282, 4.471, 23.585], [0.787, 9.717, 23.586], [5.748, 0.625, 17.658], [9.534, 7.237, 21.83], [4.205, 11.071, 19.67], [0.786, 4.47, 23.597], [0.784, 1.66, 23.647], [7.784, 1.663, 23.646], [9.559, 3.217, 17.95], [7.781, 6.915, 23.644], [6.042, 4.516, 21.637], [4.286, 1.661, 23.639], [4.102, 5.692, 19.511], [4.285, 3.102, 22.113], [6.042, 9.765, 21.631], [0.664, 2.011, 18.039], [0.784, 8.352, 22.112], [0.783, 6.914, 23.644], [7.785, 8.354, 22.112], [0.636, 7.354, 18.293], [5.903, 8.622, 17.862], [9.797, 0.645, 17.547], [9.212, 6.226, 18.549], [0.813, 11.106, 19.58], [9.534, 11.014, 23.217], [4.365, 1.953, 18.182], [5.087, 3.649, 13.923], [7.826, 9.59, 16.571], [2.536, 7.238, 21.83], [6.037, 11.017, 23.216], [9.537, 9.766, 21.63], [7.76, 6.661, 16.096], [5.963, 4.501, 19.494], [7.742, 8.638, 19.904], [0.784, 3.105, 22.121], [7.786, 3.106, 22.119], [2.534, 11.013, 23.216], [7.79, 4.472, 23.596], [2.54, 11.049, 17.66], [2.959, 2.324, 11.319], [2.533, 5.766, 23.221], [6.038, 1.988, 21.826], [2.579, 3.399, 17.813], [4.286, 6.914, 23.647], [7.788, 9.72, 23.587], [4.482, 7.264, 18.323], [2.534, 9.765, 21.629], [2.63, 8.073, 18.533], [3.957, 6.496, 16.582], [3.982, 2.458, 16.025], [0.655, 1.33, 14.075], [0.483, 2.379, 12.357], [5.88, 9.875, 15.979], [6.782, 9.706, 14.087], [9.42, 4.227, 12.133], [0.494, 6.528, 13.9], [7.713, 1.71, 17.303], [5.16, 5.522, 12.801], [7.708, 0.958, 13.859], [0.685, 8.623, 20.02], [9.595, 7.935, 14.716], [7.222, 7.079, 13.57], [1.092, 8.995, 16.921], [3.282, 9.559, 13.668], [6.392, 6.206, 18.61], [1.823, 0.201, 12.533]]}, "notes_on_the_results": {"known_limit": "Where our DFT code holds a lanthanide's 4f shell in the core, it uses pslibrary's PAW files with an added f projector. That projector was set by agreement with VASP, so a repeat in VASP isn't wholly independent. "}, "run_times": ["melt and quench of 2 cells with the learned potential PET-MAD, 64 runs (162 atoms): 2,444 to 7,464 s each on 4 vCPUs (AMD EPYC, Intel Xeon).", "r²SCAN relaxation in our DFT code, 128 runs (162 atoms): 111 to 1,557 s each on 16 vCPUs (AMD EPYC, Intel Xeon).", "HSE06 single point in our DFT code, 4 runs (162 atoms): 434 to 1,188 s each on 16 vCPUs (AMD EPYC, Intel Xeon)."]}